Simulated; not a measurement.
{"formula": "LaAlO3", "space_group": "R-3c", "property": "a dopant's or impurity's charge states, levels and formation energy", "of": {"defect": "Zr on Al's site"}, "series": ["Guests on Al's site in LaAlO3 (R-3c)", "Zr on Al's site in different crystals"], "results": {"r²SCAN": {"method": {"name": "r²SCAN supercell at one k-point, searched from several starting structures in PBEsol, corrected for its size, and set against HSE06's band edges", "program": "VASP 6.6.1 for the supercells and the alignment of the band edges, and our DFT code for the host's permittivities, gap in HSE06 and competing phases, with our own scripts for the search, the relaxations and the size correction", "known_error": "As it's run here, against 33 measured levels of 4d and 5d metals on a site (21 in Si or Ge), this method was 0.18 eV off on average, or 14% of the gap (35% at worst), and mostly too high, where guessing mid-gap is 26% off. Any that it didn't find in the gap (5) count as at its edge. That passed our mark. As it's run here, 16 levels of single donors were 0.12 eV from measured ones on average, or 39% of their mean depth. It gave no value for 4 more, which may be the harder ones. The tests of the method as it's run here weren't blind: the calculation, and our rules for which values count, were refined after results on those cases had been seen, though nothing was fitted to them. With earlier builds and no larger supercell, a blind test missed our pass mark on 20 donors, whose depths were 0.15 eV from measured ones on average (75% of the mean depth). Formation energies were checked only for 8 interstitial 3d metals in Si, and were 0.43 eV (16%) from measured ones on average, and mostly too low.", "formation_energies": "They are VASP's, all lowered by 0.06 eV, which is our DFT code's difference from it on single points at a charge of +1, each with its own elements. That is because VASP's PAW files here are lighter."}, "values": {"host_band_gap_in_HSE06_eV": 5.32, "stable_charges": [1, 0], "further_charges_may_be_stable": true, "transition_levels": [{"charges": "+1/0", "rests_on": "the carrier's orbital in the distorted cell without it, which avoids self-interaction", "above_valence_band_eV": 4.92, "below_conduction_band_eV": 0.4, "kind": "electron localised at the defect"}], "formation_energy_with_fermi_level_at_valence_band_top_eV": {"+1": -2.79, "0": 2.12}, "formation_energy_with_fermi_level_in_mid_gap_eV": -0.13, "growth_for_these_energies": {"favours_the_defect": "most", "chemical_potentials_from_elements_at_0_K_eV": {"Zr": -0.67, "Al": -0.59}, "in_equilibrium_with": ["solid ZrAl₂ from the Materials Project", "solid La₂O₃ from the Materials Project", "solid La₂Zr₂O₇ from the Materials Project"]}, "unpaired_electrons": {"+1": 0, "0": 1}, "capture_of_a_carrier": {"charge_before": 0, "captures": "hole", "zero_phonon_line_eV": 4.92, "relaxation_energy_eV": 0.89, "mean_phonon_energy_meV": 67, "huang_rhys_factor": 13.4, "classical_barrier_to_nonradiative_capture_eV": 4.52, "emission_peak_if_radiative_eV": 4.02, "emission_width_at_300_K_eV": 0.62}}, "bader_charges": {"method": "Bader's partition of r²SCAN's density in our DFT code, on VASP's structures and spins, in units of e. They are usually much smaller than formal charges.", "by_the_cell's_charge": {"+1": {"guest": 2.6, "atom_that_it_replaces": 2.6, "nearest_neighbours": [{"element": "O", "count": 6, "mean_charge": -1.48, "in_the_perfect_crystal": -1.58}]}}}, "second_code": {"method": "Our DFT code repeated the stable states in r²SCAN as single points on VASP's structures and spins, with its own PAW files and its own energies of the elements. It then searched each for a lower electronic state, with the spin free and the atoms held. The structures, the band edges, any change in a larger supercell and any hydrogen-like estimate are taken from the first calculation, so those aren't checked. For a localised carrier only the closed shell at its structure was repeated, since its energy is taken from that.", "levels_above_valence_band": {"(+1/0)": {"VASP_eV": 4.92, "dft_eV": 4.93, "difference_as_percent_of_the_gap": 0.2}}, "formation_energy_from_the_elements_in_mid_gap": {"VASP_eV": -0.15, "dft_eV": -0.21, "difference_as_percent": -40.1}, "search_by_charge": {"+1": "It found no state more than 0.05 eV lower."}}}, "HSE06": {"method": {"name": "HSE06 supercell at one k-point, with the atoms relaxed from where r²SCAN left them after a search in PBEsol, and corrected for its size", "program": "Our DFT code, after the semilocal runs in VASP 6.6.1, with our own scripts for the search, the relaxations and the size correction", "known_error": "As it's run here, against 33 measured levels of 4d and 5d metals on a site (21 in Si or Ge), this method was 0.12 eV off on average, or 10% of the gap (32% at worst), and mostly too high, where guessing mid-gap is 26% off. Any that it didn't find in the gap (6) count as at its edge. That passed our mark. As it's run here, 19 levels of single donors were 0.10 eV from measured ones on average, or 32% of their mean depth. It gave no value for 1 more, which may be the harder ones. The tests of the method as it's run here weren't blind: the calculation, and our rules for which values count, were refined after results on those cases had been seen, though nothing was fitted to them. With an earlier build of VASP, no larger supercell and the atoms held, a blind test missed our pass mark on 20 donors, whose depths were 0.13 eV from measured ones on average (59% of the mean depth)."}, "values": {"host_band_gap_eV": 5.48, "stable_charges": [1, 0], "further_charges_may_be_stable": true, "transition_levels": [{"charges": "+1/0", "above_valence_band_eV": null, "below_conduction_band_eV": null}]}}, "DD-RSH-CAM": {"method": {"name": "DD-RSH-CAM supercell at one k-point, with the atoms relaxed from where r²SCAN left them after a search in PBEsol, and corrected for its size", "program": "Our DFT code, after the semilocal runs in VASP 6.6.1, with our own scripts for the search, the relaxations and the size correction", "known_error": "As it's run here, against 31 measured levels of 4d and 5d metals on a site (21 in Si or Ge), this method was 0.17 eV off on average, or 13% of the gap (32% at worst), and mostly too high, where guessing mid-gap is 25% off. Any that it didn't find in the gap (6) count as at its edge. That passed our mark. It gave no value for 2 more. As it's run here, 20 levels of single donors were 0.15 eV from measured ones on average, or 50% of their mean depth, and mostly too deep. The tests of the method as it's run here weren't blind: the calculation, and our rules for which values count, were refined after results on those cases had been seen, though nothing was fitted to them. With an earlier build of VASP, no larger supercell and the atoms held, a blind test missed our pass mark on 17 donors, whose depths were 0.19 eV from measured ones on average (79% of the mean depth)."}, "values": {"host_band_gap_eV": 6.42, "stable_charges": [1, 0], "further_charges_may_be_stable": true, "transition_levels": [{"charges": "+1/0", "above_valence_band_eV": null, "below_conduction_band_eV": null}]}}}, "agreement": "The functionals r²SCAN, HSE06 and DD-RSH-CAM agree that this defect can turn positive (a donor level), and that it is stable at a charge of +1 and 0. A level counts here however deep it is, and needn't dope the crystal. Further charges may be stable in each. No level has a value in two of them. Levels that aren't settled in HSE06 and DD-RSH-CAM are left out of this comparison, and may differ more. These results aren't independent: the hybrids start from r²SCAN's structures and spins, or from each other's, and try no other charge, and r²SCAN takes HSE06's band edges.", "formation_energy_from_the_elements_in_mid_gap": {"about": "The guest comes from its element at 0 K, and any atom that it replaces returns to its own, so no compound limits their chemical potentials. The Fermi level is in the middle of HSE06's gap, and each method has its own lowest charge there. The elements have r²SCAN's structures and magnetic orders in each method, but for weak moments and moves worth under 0.05 eV, and any change that r²SCAN found in a larger supercell is added in each. Unless it's noted otherwise, the r²SCAN and rev-vdW-DF2 values are VASP's, shifted by our DFT code's difference from it on single points in r²SCAN. The HSE06 value comes from the same code and supercells as its levels, with no dispersion forces. The rev-vdW-DF2 value comes from single points in VASP on r²SCAN's structures and spins, at each charge within 0.5 eV of the lowest in r²SCAN. HSE06's and rev-vdW-DF2's formation energies haven't been checked against measurements. HSE06's value rests on elemental Zr, and a hybrid is poorly suited to a metal with partly filled d bands.", "r²SCAN": {"program": "VASP, shifted towards our DFT code", "charge": 1, "energy_eV": -0.21}, "HSE06": {"program": "our DFT code", "charge": 1, "energy_eV": -0.35, "by_charge_with_fermi_level_at_valence_band_top_eV": {"+1": -3.09}}, "rev-vdW-DF2": {"program": "VASP, shifted towards our DFT code", "charge": 1, "energy_eV": 0.01}, "agreement": {"on_the_sign": "too near zero to tell", "spread_eV": 0.36, "spread_as_percent_of_the_mean_size": 189}}, "explaining_quantities": {"about": "These are for the first supercell, and the charges that came out stable, except those whose energy is only an estimate. Each functional relaxes from the last one's structure, and stops once it's predicted to gain under 8 meV more (16 in r²SCAN, after its first step), so distances may be a few hundredths of an Å off its own minimum, or still the last one's. One k-point can split bonds that should be equal, by as much as 6% for a soft centre in a narrow gap, and so a splitting of that size doesn't show a real distortion. A guest's move off its site may be false too. Orbitals are Kohn–Sham ones at the supercell's one k-point, which misses the band edges, and count from that functional's own valence-band top with no correction for the cell's charge, so they aren't transition levels. The nearest atoms needn't all be bonded.", "host_band_edges_on_r²SCAN's_structure_with_the_mean_potentials_aligned": {"r²SCAN": {"valence_band_top_eV": 0.0, "conduction_band_bottom_eV": 4.39}, "HSE06": {"valence_band_top_eV": -0.78, "conduction_band_bottom_eV": 4.54}}, "host_static_permittivity_in_r²SCAN_principal_values": [26.1, 26.1, 29.2], "r²SCAN": {"moments_and_shares": "within VASP's atomic spheres", "nearest_atoms_of_the_replaced_atom_Å": {"O": [1.9, 1.9, 1.9, 1.9, 1.9, 1.9]}, "by_charge": {"+1": {"nearest_atoms_Å": {"O": [2.03, 2.03, 2.03, 2.03, 2.03, 2.03]}, "guest_off_its_site_Å": 0.0, "largest_move_of_a_host_atom_Å": 0.16, "the_cell's_moment_μB": 0, "highest_filled_orbital": {"eV": -0.09, "percent_on_the_guest": 0}, "lowest_empty_orbital": {"eV": 4.77, "percent_on_the_guest": 8}}, "0": {"nearest_atoms_Å": {"O": [2.06, 2.06, 2.06, 2.06, 2.06, 2.07]}, "guest_off_its_site_Å": 0.01, "largest_move_of_a_host_atom_Å": 0.22, "percent_of_the_trapped_carrier_on_the_guest": 47}}}, "HSE06": {"moments_and_shares": "Hirshfeld's and Voronoi's, in our DFT code", "nearest_atoms_of_the_replaced_atom_Å": {"O": [1.9, 1.9, 1.91, 1.91, 1.91, 1.91]}, "by_charge": {"+1": {"nearest_atoms_Å": {"O": [2.02, 2.02, 2.02, 2.02, 2.02, 2.03]}, "guest_off_its_site_Å": 0.0, "largest_move_of_a_host_atom_Å": 0.16, "the_cell's_moment_μB": 0, "highest_filled_orbital": {"eV": -0.1, "percent_on_the_guest": 0}, "lowest_empty_orbital": {"eV": 5.95, "percent_on_the_guest": 3}}}}, "DD-RSH-CAM": {"moments_and_shares": "Hirshfeld's and Voronoi's, in our DFT code", "nearest_atoms_of_the_replaced_atom_Å": {"O": [1.9, 1.9, 1.9, 1.9, 1.91, 1.91]}, "by_charge": {"+1": {"nearest_atoms_Å": {"O": [2.02, 2.02, 2.02, 2.02, 2.02, 2.02]}, "guest_off_its_site_Å": 0.0, "largest_move_of_a_host_atom_Å": 0.15, "the_cell's_moment_μB": 0, "highest_filled_orbital": {"eV": -0.11, "percent_on_the_guest": 0}, "lowest_empty_orbital": {"eV": 6.98, "percent_on_the_guest": 2}}}}}, "structure": {"host": {"relaxed_in": "r²SCAN", "relaxed_by": "our DFT code", "cell": {"a": 5.369, "c": 13.111}, "sites": [["La", "6a", 0, 0, 0.25], ["Al", "6b", 0, 0, 0], ["O", "18e", 0.47, 0, 0.25]], "starting_structure": "a measured one from the Crystallography Open Database"}, "defect_in_r²SCAN": {"supercell_vectors_Å": [[-5.369, 3.1, 8.74], [-5.369, -3.1, -8.74], [0.0, -6.199, 8.74]], "the_16_nearest_atoms_from_the_guest_by_charge_Å": {"+1": [["O", -1.55, -0.58, 1.17], ["O", -1.29, 1.05, -1.16], ["O", 1.29, -1.05, 1.16], ["O", 1.55, 0.58, -1.17], ["O", -0.28, -1.65, -1.15], ["O", 0.28, 1.65, 1.15], ["La", 0.0, 0.0, 3.36], ["La", 0.0, 0.0, -3.36], ["La", 2.78, 1.59, 1.12], ["La", -2.77, 1.61, 1.11], ["La", -2.78, -1.59, -1.12], ["La", 2.77, -1.61, -1.12], ["La", 0.01, 3.2, -1.12], ["La", -0.01, -3.21, 1.12], ["Al", -2.72, -1.56, 2.21], ["Al", 0.01, 3.14, 2.21]], "0": [["O", -1.33, 1.11, -1.11], ["O", 1.62, 0.57, -1.14], ["O", 1.32, -1.1, 1.14], ["O", -1.61, -0.57, 1.16], ["O", -0.31, -1.71, -1.11], ["O", 0.3, 1.7, 1.14], ["La", 0.01, -0.01, -3.21], ["La", -0.01, 0.0, 3.25], ["La", 0.0, 3.21, -1.07], ["La", -2.78, -1.59, -1.09], ["La", 2.78, 1.58, 1.11], ["La", -0.01, -3.2, 1.11], ["La", 2.77, -1.61, -1.1], ["La", -2.76, 1.61, 1.11], ["Al", 2.73, 1.56, -2.2], ["Al", -2.72, 1.59, -2.2]]}}}, "notes": {"on all the methods": ["Charges from +1 to −1 were calculated, in a supercell of 80 atoms whose images lie 10.7 Å apart. There, at one mean-value k-point, away from Γ, VASP relaxed 13 defect structures with PBEsol, and then, with r²SCAN, the best at each charge that the defect held. A relaxation stops, often at its first step in the second functional, once it is predicted to gain under 4 meV more in the first or 8 meV in the second (16 after its first step), and that gain is counted. One that runs out of steps may have up to 50 meV left. The size correction (after Kumagai and Oba) uses a static permittivity of 26 to 29 by axis. Of the structures in PBEsol, 4 began from random distortions, at a charge of +1. Where PBEsol left other forms near the best there, the lowest few were relaxed in r²SCAN too. That stage found no clearly lower state that is counted.", "With r²SCAN, VASP also ran the states that are stable or nearly so in a larger supercell, of 200 atoms whose images lie 14.2 Å apart, but not every run there finished and came to rest. So they all keep the first cell's energies.", "Only the nearest neighbours are listed, so longer bonds may be left out.", "Every value leaves out spin–orbit coupling, which in r²SCAN hardly changes the host's gap.", "The host was relaxed with its symmetry kept. On a coarser k-mesh that both codes took, VASP's gap with the supercell's PAW files differs from our DFT code's in HSE06 by +0.005 eV (+0.1%), and in DD-RSH-CAM by +0.012 eV (+0.2%).", "DD-RSH-CAM's share of exact exchange comes from the electronic permittivity in r²SCAN, and wasn't made self-consistent. Fitted to the screening in the random-phase approximation on r²SCAN's bands, its inverse range is 1.53 Å⁻¹.", "The search can still miss a lower structure. In 91 settled defects of a random sample, twelve further random starting structures at each charge that they held lowered the least energy at some Fermi level by over 0.1 eV in 11, in r²SCAN's first supercell. The median of those falls was 0.4 eV (17% of the gap), and the largest 1.9 eV. Counting unstable charges too, 27 of 424 states fell by over 0.1 eV. This record's values include no such further random structures.", "To scale any error here, 0.1 eV is 1.9% of this crystal's gap in HSE06. The tests and other runs of ours that the methods' notes cite mostly used earlier builds of the programs."], "on r²SCAN": ["Aligned by the mean electrostatic potential, HSE06's valence-band top lies 0.78 eV below r²SCAN's, and its conduction-band bottom 0.14 eV above r²SCAN's, whose gap is 4.39 eV with the supercell's settings. Unless it is said below, a deep level stays put while those edges move, so its depth changes by that edge's shift.", "At the level (+1/0) the electron is localised on and around one Zr (one with 6 O neighbours). Its energy is taken from the orbital that it fills, in the distorted cell with that orbital empty, since r²SCAN would spread it out, and moves with the conduction-band bottom from r²SCAN to HSE06. It isn't known whether the defect can turn negative, since no starting structure put a second electron into the first one's distortion.", "At a charge of +1, it has 6 O at 2.03 Å, where Al had 6 O at 1.90 Å. At a charge of 0 the defect has the localised electron. 47% of its orbital is on one Zr, with 32% in all on two La nearby. The Zr's 6 bonds to O, of 2.03 Å, lengthen by 0.03 Å.", "At a charge of 0 the defect can capture a hole from the valence-band top, which frees 4.92 eV. The atoms then move, by 2.5 amu^½ Å in mass-weighted distance, and give 0.89 eV to phonons, so the emission peaks at 4.02 eV. Of that relaxation, 0.40 eV is the correction for the cell's size, mostly for the ions' polarisation beyond it. The motion and its forces are only those within the cell. By the forces that set off that motion, the phonons' mean energy is 67 meV, and so the Huang–Rhys factor is 13. That makes the band 0.58 eV wide at half its height in the cold, and 0.62 eV at 300 K. The two states' parabolas cross 4.5 eV up, which is the classical barrier to capture without light. Any error in HSE06's gap passes into these energies. Stiff modes rule the phonons' mean energy, so the Huang–Rhys factor is a lower bound. This isn't the light of a transition within Zr's own d or f shells, which wasn't calculated. The hole is taken from its band's edge, though by this method it first traps itself in this crystal, by 0.36 eV, which would lower the zero-phonon line by as much. In our tests of an earlier version of this method in GaN, emission peaks were 0.15 to 0.9 eV too low, or 4 to 26% of its gap.", "Where Zr has a partly filled d or f shell, its levels are less sure, since r²SCAN misplaces such a shell. Much of the conduction-band bottom lies on La, whose 4f levels r²SCAN misplaces, so the defect's levels are less sure than usual. No sure result came of the search for a distortion that traps an electron at a charge of +1, so a lower state at a charge of 0 may have been missed. At a charge of −1 the extra electrons spread widely from each of the search's usual starting structures that settled in PBEsol, whose conduction band lies too low. So three distorted starting structures were relaxed again at a k-point where that band lies 0.26 eV higher. None gave a settled structure with those electrons localised in the gap. A DX centre isn't ruled out.", "These further numbers aren't settled. At a charge of 0 the search for a trapped electron found one that is bound by 0.44 eV, but its atoms hadn't come to rest. The distortion that traps the electron costs 0.81 eV, so that its light would peak at 4.07 eV.", "O₂ is taken as no richer than at 1000 K and 1 bar, and all else is at 0 K. With the Fermi level less than 2.79 eV above the valence-band top its energy is below zero, so it would form until it had pushed the Fermi level back.", "HSE06 often makes so wide a gap too narrow, by a few tenths of an eV or, in the widest, by over 2 eV, so levels may lie further from one edge or both than is given, and one just inside the true gap may be missed. The edges' error also passes into the formation energies of charged states, and of those with a shallow or localised carrier.", "The chemical potentials rest on energies at 0 K in r²SCAN, by our DFT code, of the elements, the host and any competing phases, each relaxed within its symmetry and searched for lower magnetic states in small cells. Those phases were picked from lists of known and predicted crystals by earlier calculations and learned potentials' estimates, so one may have been missed. Unmeasured cells that seem to be only the host with a little of the guest weren't counted."], "on HSE06": ["Our DFT code then relaxed the perfect cell and two of the defect's structures in HSE06, on the same lattice. The perfect cell's atoms moved by up to 0.03 Å, which gained 0.03 eV, and the defect's structures were given the same moves beforehand. The valence-band top and the gap of 5.48 eV are HSE06's by our DFT code for the crystal's own cell, whose atoms were relaxed likewise, but on a k-mesh and with its symmetry kept. That widened the gap by 0.16 eV.", "At each structure's end our DFT code searched for a lower electronic state, with the net spin free. The atoms were held in that search, so it can miss a state that is lower only once they have moved. For the states that count it found none more than 0.03 eV lower.", "As the Fermi level rises through the gap, the defect's charge goes from +1 to 0. (+1/0) isn't settled: at a charge of 0, no sure result came of the search for a distortion that traps its electron. It isn't known whether the defect can turn negative.", "Counting from the valence-band top, the study from r²SCAN's energies, in HSE06's gap of 5.32 eV on r²SCAN's structure, has (+1/0) at 4.92 eV. That study's energy at a charge of 0 isn't plain r²SCAN's, whose self-interaction tends to spread a carrier. The trapped electron's energy is taken from its orbital, as calculated in the same structure without that carrier.", "At a charge of +1, it has 6 O at 2.02 Å, where Al had 6 O at 1.91 Å.", "The defect's own relaxation in HSE06 gained 0.02 eV at +1. With self-interaction taken out, the study in r²SCAN traps an electron 0.40 eV from the conduction-band bottom, at a charge of 0. Methods can differ by half an eV or more on such a carrier, even on one structure.", "Where Zr has a partly filled d or f shell, its levels are less sure, since its starting structures and spins come from semilocal functionals, and a hybrid too can misplace such a shell. Much of the conduction-band bottom lies on La, whose 4f levels r²SCAN misplaces, so the defect's levels are less sure than usual. At a charge of −1 the extra electrons spread widely from each of the search's usual starting structures that settled in PBEsol, whose conduction band lies too low. So three distorted starting structures were relaxed again at a k-point where that band lies 0.26 eV higher. None gave a settled structure with those electrons localised in the gap. A DX centre isn't ruled out.", "These further numbers aren't settled. A state at a charge of 0 isn't counted, since a carrier is bound less than in r²SCAN with its self-interaction taken out. If it is counted, then by HSE06's own states, at +1 and 0, (+1/0) lies 0.12 eV inside the conduction band.", "No starting structure put a second electron into the first one's distortion, so a state with two may lie lower than any here, which would deepen its level or add one.", "HSE06 often makes so wide a gap too narrow, by a few tenths of an eV or, in the widest, by over 2 eV, so levels may lie further from one edge or both than is given, and one just inside the true gap may be missed."], "on DD-RSH-CAM": ["Our DFT code then relaxed the perfect cell and two of the defect's structures in DD-RSH-CAM, on the same lattice. The perfect cell's atoms moved by up to 0.02 Å, which gained 0.02 eV, and the defect's structures were given the same moves beforehand. The valence-band top and the gap of 6.42 eV are DD-RSH-CAM's by our DFT code for the crystal's own cell, whose atoms were relaxed likewise, but on a k-mesh and with its symmetry kept. That widened the gap by 0.10 eV. DD-RSH-CAM's share of exact exchange falls from 100% at short range to 23% at long range, which is the inverse of the crystal's electronic permittivity, and is half way between at 0.3 Å.", "At each structure's end our DFT code searched for a lower electronic state, with the net spin free. The atoms were held in that search, so it can miss a state that is lower only once they have moved. For the states that count it found none more than 0.03 eV lower.", "As the Fermi level rises through the gap, the defect's charge goes from +1 to 0. (+1/0) isn't settled: at a charge of 0, no sure result came of the search for a distortion that traps its electron. It isn't known whether the defect can turn negative.", "Counting from the valence-band top, the study from r²SCAN's energies, in HSE06's gap of 5.3 eV, has (+1/0) at 4.92 eV. That puts (+1/0) 0.40 eV below HSE06's conduction-band bottom. That study's energy at a charge of 0 isn't plain r²SCAN's, whose self-interaction tends to spread a carrier. The trapped electron's energy is taken from its orbital, as calculated in the same structure without that carrier.", "At a charge of +1, it has 6 O at 2.02 Å, where Al had 6 O at 1.90 Å.", "The defect's own relaxation in DD-RSH-CAM gained 0.02 eV at +1. With self-interaction taken out, the study in r²SCAN traps an electron 0.40 eV from the conduction-band bottom, at a charge of 0. Methods can differ by half an eV or more on such a carrier, even on one structure.", "Where Zr has a partly filled d or f shell, its levels are less sure, since its starting structures and spins come from semilocal functionals, and a hybrid too can misplace such a shell. Much of the conduction-band bottom lies on La, whose 4f levels r²SCAN misplaces, so the defect's levels are less sure than usual. At a charge of −1 the extra electrons spread widely from each of the search's usual starting structures that settled in PBEsol, whose conduction band lies too low. So three distorted starting structures were relaxed again at a k-point where that band lies 0.26 eV higher. None gave a settled structure with those electrons localised in the gap. A DX centre isn't ruled out.", "These further numbers aren't settled. A state at a charge of 0 isn't counted, since a carrier is bound less than in r²SCAN with its self-interaction taken out. If it is counted, then by DD-RSH-CAM's own states, at +1 and 0, (+1/0) lies 0.04 eV below the conduction-band bottom.", "No starting structure put a second electron into the first one's distortion, so a state with two may lie lower than any here, which would deepen its level or add one.", "In our tests on oxides of Zn, Cd or main-group metals, DD-RSH-CAM's gap was usually wider than the measured one, in nine of them by 0.7 eV on average. So this gap may be too wide, and levels may lie nearer one edge or both than is given."]}, "run_times": ["HSE06 single point, with a search for lower states, in our DFT code (80 atoms): 240 s on 8 vCPUs (AMD EPYC).", "HSE06 relaxation, with a search for lower states, in our DFT code (80 atoms): 300 s on 8 vCPUs (AMD EPYC).", "HSE06 band edges of the host in our DFT code (10 atoms): 9 s on 16 vCPUs (AMD EPYC).", "HSE06 relaxation of the host's own cell in our DFT code (10 atoms): 35 s on 8 vCPUs (Intel Xeon).", "HSE06 band edges of the host in our DFT code (10 atoms): 36 s on 8 vCPUs (Intel Xeon).", "HSE06 relaxation, with a search for lower states, in our DFT code, 2 runs (80 atoms): 18 to 29 s each on one H100.", "DD-RSH-CAM single point, with a search for lower states, in our DFT code (80 atoms): 349 s on 8 vCPUs (AMD EPYC).", "DD-RSH-CAM relaxation, with a search for lower states, in our DFT code (80 atoms): 354 s on 8 vCPUs (AMD EPYC).", "DD-RSH-CAM band edges of the host in our DFT code (10 atoms): 19 s on 16 vCPUs (AMD EPYC).", "DD-RSH-CAM relaxation of the host's own cell in our DFT code (10 atoms): 54 s on 8 vCPUs (Intel Xeon).", "DD-RSH-CAM band edges of the host in our DFT code (10 atoms): 38 s on 8 vCPUs (AMD EPYC).", "DD-RSH-CAM relaxation, with a search for lower states, in our DFT code, 2 runs (80 atoms): 28 to 50 s each on one H100.", "HSE06 single point of a reference in our DFT code, 2 runs (1 to 2 atoms): 11 to 41 s each on 8 vCPUs (AMD EPYC).", "r²SCAN single point, with a search for lower states, in our DFT code, 3 runs (80 atoms): 42 to 60 s each on 8 vCPUs (AMD EPYC, Intel Xeon).", "r²SCAN single point of a reference in our DFT code, 2 runs (1 to 2 atoms): 3 to 8 s each on 8 vCPUs (AMD EPYC)."]}